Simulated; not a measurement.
{"formula": "Ti3CoIr2", "space_group": "P4/mmm", "property": "magnetic ground state among collinear orders", "method": {"name": "r²SCAN", "program": "dft", "known_error": "On metals of V to Ni other than oxides and halides in our tests, it told rightly whether a magnet has a net moment or is an antiferromagnet in 82 of 96, made strong magnets' net moments 14% too large on average, and gave moments to 13 of 22 that have no magnetic order. Its competing phases and elements may have used any of our builds. Put on one zero, their energies agreed within 0.13 meV per atom in nine of ten, but about one magnetic run in fifty ended in another state."}, "notes": ["The moments are spins alone, and a site's is that within a sphere whose radius is about 0.4 of its atom's shortest bond.", "A label such as Ti1 counts that element's sites, in the structure's order.", "The values with spin–orbit coupling rest on a further run, with no atom moved and the spins started along c. All the others leave it out.", "Moments that are too large can reverse the polarisation's sign, as they do in iron.", "r²SCAN puts the magnetic metals Cr, Fe and Co too low in energy beside many of their compounds, so one that has been made can seem unstable, most of all where that element is among its competing phases.", "In our tests r²SCAN made most magnetic metals' net moments too large, a few by over half. A weak moment can be several times too large, and even a large one may not be real."], "caution": "Some of these results are doubtful; see the notes after them.", "structure": {"cell": {"a": 2.97, "c": 9.778}, "sites": [["Ti", "1a", 0, 0, 0], ["Ti", "2g", 0, 0, 0.3457], ["Co", "1d", 0.5, 0.5, 0.5], ["Ir", "2h", 0.5, 0.5, 0.1786]], "relaxed_in": "r²SCAN", "starting_structure": "a calculated one from the Alexandria database"}, "values": {"magnetic_order": "ferromagnetic", "kind_of_order_is_decided_in_this_method": false, "net_moment_μB_per_formula_unit": 0.79, "magnetisation_T": 0.11, "site_moments_μB": {"Ti1": -0.16, "Ti2": -0.12, "Co": 1.52, "Ir": -0.05}, "spin_polarisation_at_fermi_level_percent": -2, "with_spin_orbit": {"sizes_of_spin_moments_μB": {"Ti": 0.15, "Co": 1.52}, "net_spin_moment_μB_per_formula_unit": 0.71}, "without_it_on_the_same_k_points": {"sizes_of_spin_moments_μB": {"Ti": 0.18, "Co": 1.52}, "net_spin_moment_μB_per_formula_unit": 0.59}, "list_of_orders": [{"order": "parallel spins", "energy_meV_per_magnetic_atom": 0}, {"order": "spins opposed in none of the Co–Co pairs at 2.97 Å, none at 4.20 Å and half at 9.78 Å", "energy_meV_per_magnetic_atom": 5.0}, {"order": "spins opposed in none of the Co–Co pairs at 2.97 Å, none at 4.20 Å and all at 9.78 Å", "energy_meV_per_magnetic_atom": 27}, {"order": "spins opposed in half of the Co–Co pairs at 2.97 Å, half at 4.20 Å and none at 9.78 Å", "energy_meV_per_magnetic_atom": 50}, {"order": "spins opposed in all of the Co–Co pairs at 2.97 Å, none at 4.20 Å and none at 9.78 Å", "energy_meV_per_magnetic_atom": 86}]}, "ground_state": {"method": "r²SCAN", "program": "dft", "energy_above_hull_meV_per_atom": 47}, "notes_on_the_results": {"notes": ["By their coarse meshes of k-points, the list's energies can be several meV off.", "The polarisation is averaged over about 0.1 eV, and is negative since it favours the minority spin.", "The magnetic order is undecided, since the lowest states are too close to rank with confidence. One of them has opposed spins and no net moment, and the values are for another.", "This is the lowest state found from nine collinear starts. The list's distances and energies, per Co, are from rougher runs with fewer k-points, on the structure relaxed from parallel spins. With the two compared states relaxed and with the full k-points, the best other state lies 1.0 meV per Co higher. The best other state turns over less often than the simplest orders do, as with two layers up and two down, or unevenly, as with one spin in four. Against parallel spins, the lowest of the simplest lies at +16.9 meV per Co with the full k-points. The list leaves out further states, from +52 up."]}}